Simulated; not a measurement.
{"formula": "Ca3Au3In", "space_group": "Pnma", "property": "Bader charges", "method": {"name": "r²SCAN, with Bader's analysis of the density", "program": "our DFT code", "known_error": "In our tests on over 100 crystals, our DFT code's and VASP's mean charges of an element differed by 0.01 e in the median, and by about 0.3 e at most, in perchlorates, where our DFT code's match a calculation with all the electrons."}, "notes": ["Sites are numbered by element in the order of the structure's list, and are given only where an element's atoms differ by 0.05 e or more.", "A Bader charge is not an oxidation state: in a salt it's usually smaller, and in an alloy it also counts how the atoms share the space.", "Our own script averages the atoms' charges, and gives any maximum of the density on a bond between two like atoms of a non-metal or metalloid to those atoms.", "Electrons between the atoms, as in an electride, count as an atom's unless the density has a maximum there.", "The values leave out spin–orbit coupling."], "structure": {"cell": {"a": 16.658, "b": 4.577, "c": 8.961}, "sites": [["Ca", "4c", 0.0563, 0.25, 0.2495], ["Ca", "4c", 0.1333, 0.25, 0.8686], ["Ca", "4c", 0.3441, 0.25, 0.0245], ["Au", "4c", 0.0298, 0.25, 0.5845], ["Au", "4c", 0.2385, 0.25, 0.3254], ["Au", "4c", 0.452, 0.25, 0.532], ["In", "4c", 0.2923, 0.25, 0.6351]], "relaxed_in": "r²SCAN", "starting_structure": "a calculated one from the Materials Project"}, "values": {"mean_charges_e": {"Ca": 1.4, "Au": -1.36, "In": -0.12}, "charges_of_unlike_sites_e": {"Au1": -1.33, "Au2": -1.55, "Au3": -1.21}, "mean_basin_volumes_Å3": {"Ca": 14.5, "Au": 33.2, "In": 27.7}}, "ground_state": {"method": "r²SCAN", "program": "our DFT code", "energy_above_hull_meV_per_atom": 0, "magnetic_order": "none"}, "run_times": {"this_property": ["Our DFT code, r²SCAN single point with Bader charges (28 atoms, 128 k-points): 48 s on 16 vCPUs (AMD EPYC)."]}}